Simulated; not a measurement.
{"formula": "Na2HgZnF8", "space_group": "P-1", "property": "altermagnetism and spin splitting", "method": {"name": "r²SCAN", "program": "dft", "known_error": "Its classing of a given order agreed with a second analysis for all 137 antiferromagnets in our tests, so it is as sure as the calculated order and structure."}, "notes": ["The values leave out spin–orbit coupling.", "The remaining notes are on the crystal's structure and ground state.", "r²SCAN can choose the wrong magnetic order, or give one to a crystal that really has none."], "caution": "The crystal's structure or ground state is in some doubt; see the notes after the results.", "values": {"is_altermagnet": false, "largest_spin_moment_within_a_sphere_μB": 0.33}, "structure": {"cell": {"a": 4.903, "b": 4.956, "c": 6.901, "alpha": 85.94, "beta": 86.52, "gamma": 86.52}, "sites": [["Na", "2i", 0.5028, 0.4985, 0.264], ["Hg", "1a", 0, 0, 0], ["Zn", "1b", 0, 0, 0.5], ["F", "2i", 0.1683, 0.2034, 0.2949], ["F", "2i", 0.1689, 0.1892, 0.7449], ["F", "2i", 0.2894, 0.7463, 0.4949], ["F", "2i", 0.3148, 0.7131, 0.9985]], "relaxed_in": "r²SCAN", "starting_structure": "a calculated one from the Alexandria database"}, "ground_state": {"method": "r²SCAN", "program": "dft", "energy_above_hull_meV_per_atom": 32, "magnetic_order": "antiferromagnetic"}, "notes_on_the_results": {"notes": ["In the calculated order, spins are parallel out to 3.45 Å, and opposed in all of the Hg–Hg pairs at 4.90 Å and in all of the Zn–Zn pairs at 4.90 Å. The real crystal's pattern can be another.", "It isn't an altermagnet, since a translation takes one spin's atoms to the other's, which makes the two spins' bands the same at every k-point. None of the orders that were searched is one.", "The remaining notes are on the crystal's structure and ground state.", "In r²SCAN, a gap as narrow as this crystal's is often half the real one, or less."]}}